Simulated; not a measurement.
{"formula": "Ti5NbPt2", "space_group": "P-4m2", "property": "optical response and colour of a metal", "method": {"name": "r²SCAN", "program": "dft", "known_error": "In our tests on 21 metals, its reflectance near 633 nm missed the measured one by 4 percentage points in the median, but by 19 to 28 in copper, TiN and AuAl₂, and in an earlier test by 38 in VN."}, "notes": ["The spectrum is that of independent particles, without local fields or spin–orbit coupling. The free electrons' damping isn't calculated, but taken as 0.1 eV. The transitions between bands are smeared by 0.1 eV, and their lifetimes, which would smooth peaks and dips, are left out.", "A reflectance is a flat surface's at normal incidence, and the colour is that of its mirror reflection in daylight. They and ε are means over polarisations. The film is free-standing and has that mean ε, and the sunlight is AM1.5G. The sphere is far smaller than the wavelength, and a value for a range is a mean over photon energy.", "These are the figures of the magnetic order that is given, and can change much with that order. The plasma energy and colour can be far off if the moments are false.", "The lowest plasmon is taken as the first energy at which ε₁ rises through zero with an ε₂ under 2, or under 5 if that zero is sharp. The strongest peak of energy loss can lie far higher. Over 8 eV ε₁ often grazes zero, so the plasmon can be many eV wide, and another zero could have counted. Its energy hasn't been tested against measurement."], "caution": "The crystal's structure or ground state is in some doubt; see the notes after the results.", "structure": {"cell": {"a": 5.087, "c": 4.991}, "sites": [["Ti", "1a", 0, 0, 0], ["Ti", "4k", 0.2508, 0.5, 0.2463], ["Nb", "1d", 0, 0, 0.5], ["Pt", "2g", 0, 0.5, 0.7491]], "relaxed_in": "r²SCAN", "starting_structure": "a calculated one from the Open Quantum Materials Database"}, "values": {"unscreened_plasma_energy_of_free_electrons_eV": 3.28, "least_unscreened_plasma_energy_over_polarisations_eV": 2.94, "polarisation_of_plasmon_and_onset": "across c", "lowest_plasmon_eV": 13.48, "interband_onset_eV": null, "reflectance_percent": {"450 nm": 58, "550 nm": 65, "633 nm": 66, "650 nm": 66}, "permittivity_at_633_nm": {"ε1": -9.3, "ε2": 29}, "interband_ε2": {"0.5 eV": 60, "0.75 eV": 58, "1 eV": 51, "1.25 eV": 54, "1.5 eV": 48, "2 eV": 28, "3 eV": 10, "5 eV": 12}, "plasmonic_quality_−ε1/ε2_at_633_nm": 0.32, "colour_CIELAB": {"L*": 84, "a*": -2, "b*": 7, "C*": 7}, "sunlight_absorbed_by_an_opaque_piece_percent": 36, "daylight_through_a_10_nm_film_percent": 18, "width_of_hyperbolic_range_eV": 0.0, "absorption_of_a_small_sphere_in_water_um2_per_um3": {"400 to 700 nm": 16, "700 to 1350 nm": 2.9}, "mean_interband_ε2_from_800_to_2500_nm": 54}, "ground_state": {"method": "r²SCAN", "program": "dft", "energy_above_hull_meV_per_atom": 0, "magnetic_order": "antiferromagnetic"}, "notes_on_the_results": {"notes": ["The free electrons' plasma energy is 3.28 eV (3.4 across c and 2.9 along c). The plasmon is given for light polarised across c, where the crystal conducts best. That polarisation's ε₁ first rises through zero at 0.49 eV, but with an ε₂ of 66 that is too damped to count as a plasmon. The lowest zero that is sharp, or has little loss, is the plasmon at 13.48 eV.", "Up to 8 eV, the mean ε₂ of the transitions between bands has a local peak of 15 at 4.3 eV. For light polarised across c, the ε₂ of the transitions between bands is already over 1 at 0.3 eV, the lowest energy that is looked at, so no onset is given. A clear window, in which it stays under 1 just above the plasmon, is looked for only where the plasmon lies under 5 eV.", "At 633 nm, depending on the polarisation, it reflects 65% across c and 68% along c, a contrast of 3 points.", "The absorption of a small sphere of it in water has no strong, clear peak between 0.5 and 5 eV, but rises to 44 μm² per μm³ by 5 eV. The sphere's plasmon needs ε₁ near −3.5 and a small ε₂.", "From 3.04 eV to 3.59 eV, ε₁ is negative for one polarisation and positive for another, and that is the widest of several such stretches. But to count as hyperbolic it has to be larger in size than ε₂ in both, and no such range is 0.05 eV wide. Within that stretch it comes nearest at 3.21 eV, where ε is 1.5 + 11i across c and −1.6 + 12i along c.", "The remaining notes are on the crystal's structure and ground state.", "DFT often gives a metal weak moments that the real one lacks, so this one's may not be real."]}, "run_times": {"this_property": ["r²SCAN single point with independent-particle optics (8 atoms, 686 k-points, 80 empty bands, spin-polarised): 14 min on 16 vCPUs (AMD EPYC)."]}}